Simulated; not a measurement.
{"formula": "Sc3SeS3", "space_group": "I4_132", "property": "Bader charges", "method": {"name": "r²SCAN, with Bader's analysis of the density", "program": "our DFT code", "known_error": "In our tests on over 100 crystals, our DFT code's and VASP's mean charges of an element differed by 0.01 e in the median, and by about 0.3 e at most, in perchlorates, where our DFT code's match a calculation with all the electrons."}, "notes": ["A Bader charge is not an oxidation state: in a salt it's usually smaller, and in an alloy it also counts how the atoms share the space.", "Our own script averages the atoms' charges, and gives any maximum of the density on a bond between two like atoms of a non-metal or metalloid to those atoms.", "Electrons between the atoms, as in an electride, count as an atom's unless the density has a maximum there."], "structure": {"cell": {"a": 10.58}, "sites": [["Sc", "24g", 0.125, 0.1358, 0.3858], ["Se", "8a", 0.125, 0.125, 0.125], ["S", "24h", 0.125, 0.3694, 0.8806]], "relaxed_in": "r²SCAN", "starting_structure": "a calculated one from the Alexandria database"}, "values": {"mean_charges_e": {"Sc": 1.78, "Se": -1.39, "S": -1.32}, "mean_basin_volumes_Å3": {"Sc": 10.5, "Se": 28.1, "S": 29.4}}, "ground_state": {"method": "r²SCAN", "program": "our DFT code", "energy_above_hull_meV_per_atom": 48, "magnetic_order": "none"}, "notes_on_the_results": {"notes": ["The remaining notes are on the crystal's structure and ground state.", "The ground state's Fermi level lies about 1.0 eV above a gap of about 1.3 eV, with 4 electrons between them for every 28 atoms."]}, "run_times": {"this_property": ["Our DFT code, r²SCAN single point with Bader charges (28 atoms, 6×6×6 k-mesh): 22 s on 16 vCPUs (AMD EPYC)."]}}